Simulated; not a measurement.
{"formula": "Cu4In3AlSe8", "space_group": "P1", "property": "phonon spectrum", "method": {"name": "harmonic phonons by finite displacements in r²SCAN", "program": "The DFT code for the forces and phonopy 4.13 for the dynamical matrices, with our own scripts for the force constants, their interpolation and the sums", "known_error": "In our tests of r²SCAN on insulators without moments, the highest optical frequency at Γ, without any longitudinal shift, was typically 1.3% from the measured one (91 crystals) and the entropy at 298 K 1.2% (62), with nine in ten within about 6 and 4%, but one soft polar mode was 30% too low. Those tests had phonopy's usual interpolation, and not this one, which hasn't been tested against measurement. It's least sure for the softest sound waves, which it can make too stiff or too soft, and so for the displacements, above all in layers, chains or molecules."}, "notes": ["The force constants are from frozen waves at 8 distinct wavevectors, on a superlattice that is at least 11 Å across.", "The LO–TO splitting is from Born charges and ε∞ found by perturbation theory with r²SCAN.", "The optical frequencies at Γ are without the shift of the longitudinal modes.", "The sums over the modes are given whether or not the crystal survives to each temperature, and leave out anharmonicity and thermal expansion.", "An instability between the calculated wavevectors could be missed, as could a weak one to a uniform strain.", "The Debye temperature is that of a Debye spectrum with the same mean frequency, and can lie far from the usual one, which rests on the sound waves.", "Wavevectors q are in the reciprocal axes of the conventional cell.", "The remaining notes are on the crystal's structure and ground state.", "r²SCAN puts Cu's and Ag's filled d levels too high, so such a compound's gap is typically 0.6 to 1.1 eV too narrow, and can close."], "structure": {"cell": {"a": 5.749, "b": 7.049, "c": 10.761, "alpha": 90.12, "beta": 74.51, "gamma": 65.94}, "sites": [["Cu", "1a", 0, 0, 0], ["Cu", "1a", 0.1216, 0.1317, 0.6359], ["Cu", "1a", 0.4911, 0.5154, 0.5113], ["Cu", "1a", 0.6203, 0.6337, 0.1257], ["In", "1a", 0.2436, 0.2579, 0.2559], ["In", "1a", 0.3764, 0.3822, 0.8757], ["In", "1a", 0.8658, 0.8826, 0.3855], ["Al", "1a", 0.7485, 0.7571, 0.7556], ["Se", "1a", 0.0646, 0.8212, 0.5824], ["Se", "1a", 0.192, 0.929, 0.1792], ["Se", "1a", 0.3131, 0.0494, 0.815], ["Se", "1a", 0.4141, 0.2142, 0.461], ["Se", "1a", 0.5906, 0.3169, 0.0656], ["Se", "1a", 0.7085, 0.4501, 0.6821], ["Se", "1a", 0.7719, 0.5723, 0.317], ["Se", "1a", 0.912, 0.7076, 0.9435]], "relaxed_in": "r²SCAN", "starting_structure": "a calculated one from the Materials Project"}, "values": {"has_imaginary_modes": false, "highest_frequency_cm-1": 353, "optical_frequencies_at_gamma_cm-1": [50, 51, 58, 59, 59, 61, 63, 65, 70, 74, 77, 84, 88, 90, 112, 115, 135, 139, 142, 145, 159, 169, 172, 174, 175, 177, 179, 181, 182, 184, 185, 186, 195, 202, 205, 205, 205, 211, 212, 214, 218, 219, 331, 342, 346], "highest_longitudinal_frequency_at_gamma_cm-1": 352, "frequencies_at_zone_boundary_cm-1": {"q = (0, 0, 1/2)": [29, 30, 37, 38, 56, 59, 61, 62, 62, 64, 65, 67, 70, 73, 77, 88, 90, 90, 132, 135, 141, 141, 147, 156, 170, 173, 174, 176, 176, 180, 182, 182, 184, 185, 187, 193, 202, 205, 205, 211, 212, 214, 217, 218, 221, 331, 342, 353], "q = (0, 1/2, 0)": [40, 42, 53, 54, 55, 57, 58, 58, 60, 62, 62, 68, 70, 75, 81, 84, 96, 103, 124, 133, 134, 139, 143, 149, 173, 175, 177, 178, 179, 180, 181, 184, 185, 186, 188, 192, 204, 205, 207, 210, 211, 211, 216, 219, 220, 339, 346, 348], "q = (1/2, 0, 1/2)": [44, 45, 47, 48, 51, 52, 54, 54, 59, 61, 65, 68, 74, 79, 84, 86, 110, 113, 125, 128, 133, 140, 146, 148, 170, 173, 175, 176, 177, 180, 181, 183, 184, 186, 193, 193, 202, 204, 207, 209, 209, 212, 215, 218, 219, 333, 344, 351], "q = (1/2, 1/2, 0)": [44, 45, 46, 48, 50, 51, 53, 56, 60, 61, 64, 68, 74, 78, 85, 86, 109, 113, 125, 128, 134, 138, 146, 148, 170, 173, 174, 175, 178, 179, 181, 184, 185, 186, 192, 193, 202, 203, 206, 210, 210, 212, 215, 218, 219, 333, 346, 350], "q = (1/2, 0, 0)": [45, 48, 50, 51, 52, 54, 56, 58, 58, 62, 64, 67, 70, 75, 81, 84, 111, 118, 125, 130, 131, 139, 144, 148, 169, 174, 175, 176, 177, 179, 181, 183, 186, 188, 188, 193, 202, 204, 207, 210, 211, 212, 216, 217, 218, 332, 345, 351], "q = (1/2, 1/2, 1/2)": [45, 48, 50, 51, 52, 54, 56, 58, 60, 62, 62, 65, 70, 75, 83, 84, 111, 118, 125, 127, 134, 137, 145, 148, 170, 172, 174, 176, 177, 178, 181, 185, 186, 187, 189, 191, 203, 205, 206, 210, 211, 213, 215, 217, 219, 333, 346, 349], "q = (0, 1/2, 1/2)": [48, 48, 51, 51, 55, 55, 57, 57, 59, 61, 63, 66, 67, 77, 84, 86, 102, 107, 113, 118, 139, 142, 147, 149, 174, 174, 175, 178, 180, 180, 182, 184, 185, 188, 189, 192, 203, 205, 206, 207, 211, 212, 218, 219, 220, 340, 345, 348]}, "dispersion_cm-1": {"(ζ, 0, 0)": {"ζ = 0": [0, 0, 0, 50, 51, 58, 59, 59, 61, 63, 65, 71, 75, 77, 84, 88, 90, 112, 115, 135, 139, 143, 146, 159, 169, 172, 174, 175, 177, 179, 181, 183, 184, 185, 187, 195, 202, 205, 205, 210, 211, 214, 217, 218, 220, 331, 344, 349], "ζ = 1/4*": [32, 36, 43, 47, 54, 56, 59, 59, 61, 63, 65, 68, 70, 74, 81, 85, 88, 118, 126, 133, 136, 142, 144, 154, 170, 172, 174, 176, 177, 179, 181, 183, 184, 186, 189, 193, 202, 207, 208, 210, 211, 213, 214, 217, 220, 332, 346, 349], "ζ = 1/2": [45, 48, 50, 51, 52, 54, 56, 58, 58, 62, 64, 67, 70, 75, 81, 84, 111, 118, 125, 130, 131, 139, 144, 148, 169, 174, 175, 176, 177, 179, 181, 183, 186, 188, 188, 193, 202, 204, 207, 210, 211, 212, 216, 217, 218, 332, 345, 351]}, "(0, ζ, 0)": {"ζ = 0": [0, 0, 0, 50, 51, 58, 59, 59, 61, 63, 65, 71, 75, 77, 84, 88, 90, 112, 115, 135, 139, 143, 145, 160, 169, 172, 174, 175, 177, 180, 181, 183, 185, 185, 188, 195, 202, 205, 205, 209, 211, 212, 217, 218, 222, 337, 342, 347], "ζ = 1/4*": [23, 33, 47, 52, 54, 55, 59, 59, 60, 64, 66, 67, 70, 73, 82, 84, 88, 114, 123, 127, 140, 142, 147, 152, 171, 174, 175, 176, 177, 180, 182, 183, 185, 186, 188, 194, 204, 205, 206, 209, 211, 212, 216, 218, 221, 338, 344, 347], "ζ = 1/2": [40, 42, 53, 54, 55, 57, 58, 58, 60, 62, 62, 68, 70, 75, 81, 84, 96, 103, 124, 133, 134, 139, 143, 149, 173, 175, 177, 178, 179, 180, 181, 184, 185, 186, 188, 192, 204, 205, 207, 210, 211, 211, 216, 219, 220, 339, 346, 348]}, "(0, 0, ζ)": {"ζ = 0": [0, 0, 0, 50, 51, 58, 59, 59, 61, 63, 65, 71, 75, 77, 84, 88, 90, 112, 115, 135, 139, 143, 146, 159, 169, 172, 174, 175, 177, 180, 181, 183, 184, 185, 187, 195, 202, 205, 205, 209, 211, 213, 217, 219, 221, 331, 342, 352], "ζ = 1/4*": [16, 20, 33, 42, 51, 57, 57, 60, 61, 65, 66, 71, 73, 77, 81, 89, 90, 97, 126, 136, 140, 142, 146, 158, 170, 172, 174, 176, 177, 179, 181, 183, 184, 185, 187, 194, 202, 205, 205, 210, 212, 213, 217, 218, 221, 331, 342, 352], "ζ = 1/2": [29, 30, 37, 38, 56, 59, 61, 62, 62, 64, 65, 67, 70, 73, 77, 88, 90, 90, 132, 135, 141, 141, 147, 156, 170, 173, 174, 176, 176, 180, 182, 182, 184, 185, 187, 193, 202, 205, 205, 211, 212, 214, 217, 218, 221, 331, 342, 353]}}, "density_of_states": {"bin_width_cm-1": 20, "percent_of_modes": [0, 2, 16, 12, 5, 2, 7, 6, 12, 13, 18, 1, 0, 0, 0, 0, 2, 4]}, "mean_frequency_cm-1": 148, "mean_frequency_by_element_cm-1": {"Cu": 113, "In": 122, "Al": 300, "Se": 156}, "debye_temperature_of_the_mean_frequency_K": 284, "widest_gap_cm-1": 109, "branch_groups": [{"branches": 24, "range_cm-1": [0, 160], "kinetic_energy_percent": {"Cu": 38, "Se": 36, "In": 24}}, {"branches": 12, "range_cm-1": [169, 195], "kinetic_energy_percent": {"Se": 74, "Cu": 23}}, {"branches": 9, "range_cm-1": [201, 222], "kinetic_energy_percent": {"Se": 66, "In": 32}}, {"branches": 3, "range_cm-1": [331, 353], "kinetic_energy_percent": {"Al": 82, "Se": 17}}], "zero_point_energy_meV_per_atom": 27.5, "vibrational_free_energy_meV_per_atom": {"50 K": 26, "100 K": 21, "200 K": -2, "298 K": -37, "600 K": -185, "1000 K": -442}, "vibrational_entropy_J_per_K_mol_atoms": {"50 K": 5.8, "100 K": 15.0, "200 K": 28.9, "298 K": 38.1, "600 K": 55.0, "1000 K": 67.7}, "isochoric_heat_capacity_J_per_K_mol_atoms": {"50 K": 9.3, "100 K": 17.1, "200 K": 22.3, "298 K": 23.7, "600 K": 24.6, "1000 K": 24.8}, "isochoric_specific_heat_at_298_K_J_per_g_K": 0.301, "mean_on_site_force_constant_N_per_m": {"Cu": 58, "In": 134, "Al": 157, "Se": 133}, "rms_displacement_along_one_axis_at_298_K_Å": {"Cu": 0.137, "In": 0.111, "Al": 0.101, "Se": 0.103}, "rms_displacement_along_one_axis_at_0_K_Å": {"Cu": 0.055, "In": 0.042, "Al": 0.053, "Se": 0.043}, "rms_displacement_by_axis_at_298_K_Å": {"Cu": {"a": 0.138, "b": 0.135, "c": 0.137}, "In": {"a": 0.112, "b": 0.111, "c": 0.111}, "Al": {"a": 0.101, "b": 0.1, "c": 0.102}, "Se": {"a": 0.103, "b": 0.104, "c": 0.104}}}, "ground_state": {"method": "r²SCAN", "program": "dft", "energy_above_hull_meV_per_atom": 3, "magnetic_order": "none"}, "notes_on_the_results": {"notes": ["For the interpolation, each force constant, apart from the dipoles' part, which is summed by Ewald's method, is shared among its pair's periodic images, with weights that fall as the seventh power of their distance, and the shares are then adjusted to meet Born and Huang's conditions of rotational invariance and zero stress. That leaves the modes at the superlattice's own wavevectors as they were calculated.", "The zone's boundary is listed only where a wave doubles the cell. The softest mode there has 44% of its kinetic energy on Se, 35% on In and 21% on Cu, and moves the atoms mostly along b.", "The dispersion's lines are in the reciprocal axes of the conventional cell, and run from Γ up to the wave that doubles the primitive cell. A point with * is interpolated, which is least sure for the lowest branches, and can make a real mode imaginary, or an imaginary one real. At ζ = 0 the longitudinal modes have their shift for that direction."]}, "run_times": {"this_property": ["r²SCAN single point, 433 runs: from 21 s (16 atoms, 192 k-points) to 5.0 min (32 atoms, 96 k-points) on 16 vCPUs, summing to 14 h.", "r²SCAN DFPT permittivity and Born charges with their ground state (16 atoms, 120 k-points, further k-points of its own for the field's response): 13 min on 16 vCPUs (Intel Xeon).", "phonopy, phonon spectrum and thermal properties from given force constants (16 atoms): 7 s on 4 vCPUs (AMD EPYC).", "phonopy, phonon spectrum and thermal properties from given force constants (16 atoms): 42 s on 1 vCPU (Intel Xeon).", "phonopy, phonon density of states from given force constants (16 atoms): 14 s on 1 vCPU (Intel Xeon).", "phonopy, phonon dispersion from given force constants (16 atoms): 1 s on 1 vCPU (Intel Xeon).", "Together these used 227 vCPU-hours."]}}